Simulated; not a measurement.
{"material": "amorphous In₈₆Zn₁₄ oxide", "nominal_atomic_percent": {"In": 35.39, "O": 58.85, "Zn": 5.76}, "how_its_cells_were_made": "The learned potential PET-MAD-S 1.6 cooled 6 melts of about 102 atoms (starting temperature 3200 to 3400 K) at 71 to 640 K/ps, with its pressure corrected to DFT's, to 45% of their starting temperature, and then to 300 K in a few ps. VASP, in r²SCAN+rVV10 without spin, then relaxed each glass's atoms and volume at 0 K. Springs kept the hot anions from pairing. So fast a quench leaves more disorder than a real glass has, and the composition may really crystallise or unmix.", "cells": 6, "density": {"method": "The volume that VASP's r²SCAN+rVV10 gave after the learned potential's quench.", "known_error": "It was 4% from the measured density (root mean square) in 45 oxide glasses and dense films.", "g_per_cm3": 6.79}, "thermal_conductivity": {"method": "Calculated by the harmonic theory of Allen and Feldman, in r²SCAN+rVV10 without spin, by our plane-wave PAW DFT code. That relaxed each cell's atoms again at its volume, to 0.003 eV/Å, and found its force constants by perturbation theory, at 500 eV and Γ. They were interpolated to 4×4×4 wavevectors, with the long-ranged forces of the Born charges. Those forces are left out in cell 2, where the filled and empty levels at that k-point, which may be a defect's, lie within 0.5 eV, and the levels there are smeared by 0.05 eV. A mode's diffusivity sums its couplings to the others by the heat flux, and we gave that sum's delta function a Gaussian's standard deviation of 0.92 to 0.98 meV, which is four spacings of the lower half of the modes. The modes have Bose–Einstein statistics, and the structure is frozen at every temperature. Anharmonicity, the long free paths of sound waves, any electrons' heat and a film's interfaces are left out.", "known_error": "It usually reads low, and it failed its check on films. For about 55 bulk oxide glasses at room temperature, it gave a median 0.8 of the measured value, and 0.65 to 1.1 for eight in ten. About a quarter of those were measured as diffusivities, which we multiplied by our own heat capacities. For 19 oxide and nitride films the median was 0.8 too, but that range was 0.5 to 1.6, and it predicted the changes between one laboratory's films no better than assuming none. In–Zn and In–Ga–Zn oxides read 0.45 to 0.75, and no oxide of Hf or Zr could be checked. Other temperatures are nearly unchecked, and the cold values can be much lower still, as Si₃N₄'s was at 100 K.", "numerical_tests": "In tests on three to fourteen oxide cells each, other k-points, a higher cutoff or HSE06 moved the value at 300 K by under 2%. Twice the atoms moved Al₂O₃'s by 2%, and SiO₂'s by −1 ± 8%. VASP's force constants, with our own sum, agreed within 3% in two cells.", "cautions": ["Some of these results are doubtful; see the notes after them."], "at_300_k_w_per_m_k": 0.803, "its_standard_error_over_the_cells": 0.01, "by_cell_at_300_k_w_per_m_k": {"1": 0.824, "2": 0.733, "3": 0.815, "4": 0.807, "5": 0.807, "6": 0.828}, "thermal_diffusivity_at_300_k_mm2_per_s": 0.318, "by_temperature_w_per_m_k": {"100 K": 0.461, "150 K": 0.6, "200 K": 0.696, "250 K": 0.759, "300 K": 0.803, "400 K": 0.854, "500 K": 0.881, "600 K": 0.897}, "notes_on_the_results": {"cautions": ["In cells 1 and 4, the Bragg reflections are near or over our limit for a glass, so there may be some crystalline order."]}}, "minimum_thermal_conductivity": {"method": "Cahill and Pohl's formula, for comparison, with the speeds of sound from Voigt's averages of VASP's r²SCAN+rVV10 elastic constants. For those a learned potential proposed how the ions follow a strain.", "known_error": "For about 75 oxides and nitrides, the value at 300 K was a median 1.0 times the measured one, and 0.7 to 1.6 for eight in ten. Such cells' Young's moduli average about a fifth under the measured ones, so the speeds are probably a tenth low.", "longitudinal_and_transverse_speeds_km_per_s": [4.87, 2.37], "at_300_k_w_per_m_k": 0.87, "at_high_temperature_w_per_m_k": 0.96}, "thermodynamics": {"method": "Our harmonic sums over the same r²SCAN+rVV10 modes of our DFT code, at constant volume.", "known_error": "They weren't checked against measurements. They leave out anharmonicity, expansion, the glass transition and the configurational entropy.", "heat_capacity_j_per_g_k": {"100 K": 0.173, "150 K": 0.248, "200 K": 0.304, "250 K": 0.344, "300 K": 0.372, "400 K": 0.406, "500 K": 0.425, "600 K": 0.436}, "vibrational_entropy_at_300_k_j_per_k_and_mole_of_atoms": 22.9, "zero_point_energy_mev_per_atom": 58.8}, "vibrations": {"method": "Our sums over the same harmonic r²SCAN+rVV10 modes and Allen–Feldman diffusivities of our DFT code, with the cells pooled. A participation ratio is 1 where all atoms share a mode's energy equally.", "known_error": "They weren't checked against measurements. In four cells of various glasses, VASP's wavenumbers agreed within about 5 cm⁻¹ (root mean square). So small a cell describes the lowest band poorly, and overstates a localised mode's participation ratio.", "columns": ["per cent of the modes", "their mean diffusivity in mm²/s", "per cent of the conductivity at 300 K", "their mean participation ratio at Γ", "per cent of the infrared intensity at Γ, by the Born charges of cells 1, 3, 4, 5 and 6"], "by_wavenumber_per_cm": {"0 to 50": [2.2, 0.795, 6.8, 0.19, 0.3], "50 to 100": [10.3, 0.458, 18.3, 0.29, 1.4], "100 to 150": [13.1, 0.41, 20.5, 0.32, 2.6], "150 to 200": [10.1, 0.373, 14.0, 0.35, 4.2], "200 to 250": [8.7, 0.244, 7.6, 0.35, 6.7], "250 to 300": [6.5, 0.182, 4.1, 0.29, 11.5], "300 to 350": [6.7, 0.227, 4.9, 0.27, 13.5], "350 to 400": [6.9, 0.271, 5.7, 0.26, 19.2], "400 to 450": [7.2, 0.281, 5.6, 0.28, 14.8], "450 to 500": [6.7, 0.271, 4.7, 0.27, 10.9], "500 to 550": [6.8, 0.241, 3.9, 0.25, 5.9], "550 to 600": [6.6, 0.19, 2.7, 0.22, 4.6], "600 to 650": [5.3, 0.111, 1.2, 0.13, 2.5], "650 to 700": [2.2, 0.033, 0.1, 0.05, 1.3], "700 to 750": [0.6, 0.008, 0.0, 0.02, 0.5]}}, "dielectric_response": {"method": "Perturbation theory in r²SCAN+rVV10 by our DFT code, on a shifted 2×2×2 mesh, with the ions' part from the harmonic modes at Γ. One soft mode can dominate that part in a cell, so these are medians over cells 1, 3, 4, 5 and 6.", "known_error": "These weren't themselves checked against measurements. In 356 oxide cells both constants were a median 2% above those of a method in VASP, whose static constant erred by about 25% against measured oxides. That one was 1.6 to 1.8 times too high for five of nine films with much La or Zr, and only 0.4 to 0.6 of the four highest measured constants, those of Nb₂O₅, SrTa₂O₆, LaLuO₃ and a bismuth borate.", "electronic_dielectric_constant": 4.64, "static_dielectric_constant": 17.5, "mean_born_charges_e": {"In": 3.27, "O": -2.18, "Zn": 2.15}}, "notes_on_the_results": {"remarks": ["3 of the 6 melts showed Bragg peaks at first, and ended amorphous only when cooled again, faster."]}, "run_times": ["r²SCAN+rVV10 relaxation, perturbation theory with a field and Allen–Feldman sums in our DFT code, 5 runs (100 to 102 atoms): 690 to 819 s each on 16 vCPUs (AMD EPYC).", "r²SCAN+rVV10 relaxation, perturbation theory and Allen–Feldman sums in our DFT code (102 atoms): 473 s on 16 vCPUs (AMD EPYC)."]}